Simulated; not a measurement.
{"formula": "SrCaH2Cl2", "space_group": "P4mm", "property": "effective masses", "method": {"name": "r²SCAN without spin–orbit coupling or phonons, as the bare bands' conductivity masses, averaged over each edge's carriers at 300 K", "program": "The DFT code and BoltzTraP2 26.3.1", "known_error": "We have no test on bands as narrow as its holes', whose masses depend strongly on the functional, and whose real carriers often hop as small polarons, while in our tests the electrons' masses of 12 semiconductors were 8% off HSE06's."}, "notes": ["A carrier's mass is the harmonic mean over directions.", "The distance to the next band is the least at one k-point, among the states within 0.1 eV of the edge.", "The remaining notes are on the crystal's structure and ground state.", "The gap in r²SCAN is typically 20 to 30% too narrow, by our tests."], "structure": {"cell": {"a": 3.969, "c": 6.899}, "sites": [["Sr", "1a", 0, 0, 0], ["Ca", "1b", 0.5, 0.5, 0.3968], ["H", "2c", 0.5, 0, 0.2094], ["Cl", "1a", 0, 0, 0.5445], ["Cl", "1b", 0.5, 0.5, 0.8414]], "relaxed_in": "r²SCAN", "starting_structure": "a calculated one from the Open Quantum Materials Database"}, "values": {"electron_mass_mₑ": 0.6, "electron_masses_by_direction_mₑ": {"in the ab plane": 0.51, "along c": 0.91}, "electron_density_of_states_mass_mₑ": 0.61, "effective_density_of_conduction_states_at_300_K_per_cm3": 1.2e+19, "conduction_bottom_at": "Z", "distance_to_the_next_conduction_band_eV": 0.89, "hole_mass_mₑ": 7.2, "hole_masses_by_direction_mₑ": {"in the ab plane": 5.5, "along c": 19}, "hole_density_of_states_mass_mₑ": 11, "effective_density_of_valence_states_at_300_K_per_cm3": 9e+20, "valence_top_at": "Z", "distance_to_the_next_valence_band_eV": 0.34}, "ground_state": {"method": "r²SCAN", "program": "dft", "energy_above_hull_meV_per_atom": 13, "magnetic_order": "none"}, "run_times": {"this_property": ["r²SCAN single point with band energies, 6 runs (6 atoms, 96 k-points): from 6 s (bands at 1 k-point) to 19 s (bands at 320 k-points) on 4 vCPUs (Intel Xeon), summing to 70 s.", "BoltzTraP2, band interpolation and Boltzmann transport (6 atoms, 3 bands, 256 irreducible k-points): 4 s on 4 vCPUs (AMD EPYC).", "Together these used 4.9 vCPU-minutes."]}}